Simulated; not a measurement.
{"formula": "Li2CeNdSe4", "space_group": "P2/m", "property": "band gap", "method": {"name": "HSE06, without phonons or spin–orbit coupling", "program": "our DFT code", "known_error": "We have no test on such magnets, and in our tests on 44 magnetic insulators of 3d metals HSE06 missed the measured gap by 0.7 eV on average."}, "notes": ["Whether the gap is direct is judged in the zone of the magnetic cell, which is twice as large as the crystal's primitive cell and folds its bands.", "Real 4f levels can lie within the gap, and absorb light below it.", "The remaining notes are on the crystal's structure and ground state.", "Nd is calculated as trivalent, with its 4f electrons held in the core, so their moment and levels are left out. Its PAW file is pslibrary's, regenerated with an added f projector that was set by agreement with VASP.", "r²SCAN leaves the 4f electron of trivalent Ce at the Fermi level, which can make an insulator a metal. A partly filled 4f shell has several states in r²SCAN, and a calculation can end in one that is up to 0.1 eV per atom above the lowest.", "r²SCAN+rVV10 can choose the wrong magnetic order, or give one to a crystal that really has none."], "caution": "Some of these results are doubtful; see the notes after them.", "values": {"band_gap_eV": 2.23, "gap_type": "direct", "least_direct_gap_eV": 2.23}, "structure": {"cell": {"a": 6.903, "b": 4.205, "c": 7.285, "beta": 110.56}, "sites": [["Li", "1a", 0, 0, 0], ["Li", "1f", 0, 0.5, 0.5], ["Ce", "1e", 0.5, 0.5, 0], ["Nd", "1g", 0.5, 0, 0.5], ["Se", "2m", 0.2396, 0, 0.7452], ["Se", "2n", 0.2398, 0.5, 0.2479]], "relaxed_in": "r²SCAN+rVV10", "starting_structure": "a calculated one from the Alexandria database"}, "ground_state": {"method": "r²SCAN+rVV10", "program": "our DFT code", "energy_above_hull_meV_per_atom": 13, "band_gap_eV": 0.61, "magnetic_order_without_the_4f_moments_of_Nd": "antiferromagnetic", "kind_of_order_is_decided_in_this_method": false}, "notes_on_the_results": {"notes": ["HSE06's result is from a start with the d or f orbitals filled another way.", "From the usual start a spin shrank or turned over, and the run ended within 1 meV per atom of it, with no atom moved.", "The remaining notes are on the crystal's structure and ground state.", "The magnetic order is undecided, since the lowest states are too close to rank with confidence.", "The gap depends on the order: in r²SCAN+rVV10 and on the same k-points, another state, with a net moment of 1.0 μB per formula unit, has a gap that is 0.07 eV narrower."]}, "run_times": {"this_property": ["Our DFT code, HSE06 single point with band energies, 2 runs (16 atoms, 20 k-points, bands at 8 k-points, spin-polarised): 11 to 14 min each on 16 vCPUs.", "Our DFT code, PBEsol+U single point, 2 runs (16 atoms, 8 k-points, spin-polarised): 23 to 31 s each on 4 vCPUs (Intel Xeon).", "Our DFT code, PBEsol+U search for the lowest filling of the orbitals (16 atoms, 8 k-points, spin-polarised, light settings): 96 s on 4 vCPUs (Intel Xeon).", "Together these used 6.8 vCPU-hours."]}}